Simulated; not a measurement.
{"formula": "LiErS2", "space_group": "R-3m", "property": "phonon spectrum", "method": {"name": "harmonic phonons by finite displacements in r²SCAN", "program": "Our DFT code for the forces and phonopy 4.13 for the interpolation, with our own scripts for the force constants and sums", "known_error": "In our tests of r²SCAN on insulators without moments, the highest optical frequency at Γ, without any longitudinal shift, was typically 1.3% from the measured one (91 crystals) and the entropy at 298 K 1.2% (62), with nine in ten within about 6 and 4%, but one soft polar mode was 30% too low."}, "notes": ["The force constants are from frozen waves at 8 distinct wavevectors, on a superlattice that is at least 15 Å across.", "The LO–TO splitting is from Born charges and ε∞ found by perturbation theory in our DFT code with r²SCAN.", "The optical frequencies at Γ are without the shift of the longitudinal modes.", "The sums over the modes are given whether or not the crystal survives to each temperature, and leave out anharmonicity and thermal expansion.", "The sums also lack the part of the 4f electrons that are held in the core.", "An instability between the calculated wavevectors could be missed, as could a weak one to a uniform strain.", "The Debye temperature is that of a Debye spectrum with the same mean frequency, and can lie far from the usual one, which rests on the sound waves.", "The dispersion's lines are in the reciprocal axes of the conventional cell, and run from Γ up to the wave that doubles the primitive cell. A point with * is interpolated, which is least sure for the lowest branches, and can make a real mode imaginary. At ζ = 0 the longitudinal modes have their shift for that direction.", "Wavevectors q are in the reciprocal axes of the conventional cell.", "Our tests of these vibrations against measurement had no crystal with a partly filled 4f shell in the core.", "The remaining notes are on the crystal's structure and ground state.", "Er is calculated as trivalent, with its 4f electrons held in the core, so their moment and levels are left out. Its PAW file is pslibrary's, regenerated with an added f projector that was set by agreement with VASP.", "The gap in r²SCAN is usually too narrow, but the 4f levels that are left out, above all Pr's and Tb's, can really lie inside a wide gap, and make the real one narrower still."], "caution": "The crystal's structure or ground state is in some doubt; see the notes after the results.", "values": {"has_imaginary_modes": false, "highest_frequency_cm-1": 366, "optical_frequencies_at_gamma_cm-1": [143, 143, 186, 186, 197, 223, 223, 293, 293], "highest_longitudinal_frequency_at_gamma_cm-1": 365, "frequencies_at_zone_boundary_cm-1": {"q = (0, 0, 3/2)": [37, 37, 74, 142, 142, 186, 186, 224, 224, 254, 309, 366], "q = (0, 1/2, 1)": [66, 86, 123, 157, 197, 209, 215, 219, 219, 257, 287, 298], "q = (1/2, 0, 1/2)": [78, 85, 143, 157, 192, 208, 219, 226, 240, 257, 261, 295]}, "dispersion_cm-1": {"(ζ, 0, 0)": {"ζ = 0": [0, 0, 0, 143, 144, 186, 197, 223, 223, 293, 293, 344], "ζ = 3/8*": [72, 80, 127, 155, 193, 204, 217, 227, 232, 253, 268, 313], "ζ = 3/4": [62, 68, 103, 150, 174, 201, 203, 223, 229, 250, 292, 304], "ζ = 9/8*": [43, 59, 68, 142, 157, 189, 200, 222, 223, 256, 305, 343], "ζ = 3/2": [66, 86, 123, 157, 197, 209, 215, 219, 219, 257, 287, 298]}, "(ζ, ζ, 0)": {"ζ = 0": [0, 0, 0, 143, 144, 186, 197, 223, 223, 293, 293, 344], "ζ = 1/6*": [59, 77, 109, 156, 180, 207, 210, 229, 230, 253, 274, 322], "ζ = 1/4": [73, 102, 124, 169, 199, 203, 219, 233, 243, 251, 260, 297], "ζ = 1/3*": [71, 118, 119, 192, 195, 200, 223, 237, 241, 258, 260, 285], "ζ = 1/2": [66, 86, 123, 157, 197, 209, 215, 219, 219, 257, 287, 298]}, "(0, 0, ζ)": {"ζ = 0": [0, 0, 0, 143, 143, 186, 186, 223, 223, 283, 293, 365], "ζ = 3/8*": [14, 14, 28, 143, 143, 186, 186, 223, 223, 275, 299, 365], "ζ = 3/4*": [26, 26, 52, 143, 143, 185, 185, 224, 224, 264, 305, 365], "ζ = 9/8*": [34, 34, 68, 142, 142, 186, 186, 224, 224, 257, 309, 366], "ζ = 3/2": [37, 37, 74, 142, 142, 186, 186, 224, 224, 254, 309, 366]}}, "density_of_states": {"bin_width_cm-1": 20, "percent_of_modes": [0, 1, 3, 9, 5, 4, 4, 6, 4, 9, 13, 16, 9, 6, 6, 3, 2, 0, 0]}, "mean_frequency_cm-1": 193, "mean_frequency_by_element_cm-1": {"Li": 197, "Er": 108, "S": 233}, "debye_temperature_of_the_mean_frequency_K": 370, "widest_gap_cm-1": 0, "zero_point_energy_meV_per_atom": 35.9, "vibrational_free_energy_meV_per_atom": {"50 K": 35, "100 K": 32, "200 K": 16, "298 K": -10, "600 K": -134, "1000 K": -357}, "vibrational_entropy_J_per_K_mol_atoms": {"50 K": 2.7, "100 K": 9.2, "200 K": 21.5, "298 K": 30.3, "600 K": 47.0, "1000 K": 59.6}, "isochoric_heat_capacity_J_per_K_mol_atoms": {"50 K": 5.4, "100 K": 13.8, "200 K": 21.0, "298 K": 23.0, "600 K": 24.4, "1000 K": 24.8}, "isochoric_specific_heat_at_298_K_J_per_g_K": 0.386, "mean_on_site_force_constant_N_per_m": {"Li": 17, "Er": 153, "S": 108}, "rms_displacement_along_one_axis_at_298_K_Å": {"Li": 0.187, "Er": 0.086, "S": 0.088}, "rms_displacement_along_one_axis_at_0_K_Å": {"Li": 0.115, "Er": 0.034, "S": 0.05}, "rms_displacement_by_axis_at_298_K_Å": {"Li": {"c": 0.166, "perpendicular to c": 0.196}, "Er": {"c": 0.1, "perpendicular to c": 0.078}, "S": {"c": 0.09, "perpendicular to c": 0.087}}}, "structure": {"cell": {"a": 3.865, "c": 18.463}, "sites": [["Li", "3a", 0, 0, 0], ["Er", "3b", 0, 0, 0.5], ["S", "6c", 0, 0, 0.2493]], "relaxed_in": "r²SCAN", "starting_structure": "a calculated one from the Materials Project"}, "ground_state": {"method": "r²SCAN", "program": "our DFT code", "energy_above_hull_meV_per_atom": 0, "magnetic_order_without_4f_moments": "none"}, "notes_on_the_results": {"notes": ["The zone's boundary is listed only where a wave doubles the cell. The softest mode there has 78% of its kinetic energy on Er and 22% on S, and moves the atoms mostly perpendicular to c. Er moves furthest.", "The spectrum has no gap wider than 6 cm⁻¹.", "The remaining notes are on the crystal's structure and ground state.", "Only estimates put some other structures of this formula higher, so one may still be lower. They rest partly on a stored DFT result in VASP's r²SCAN, shifted by a fit to the scale of our DFT code's r²SCAN, and partly on a structure that a learned potential relaxed, and DFT didn't."]}, "run_times": {"this_property": ["Our DFT code, r²SCAN single point, 19 runs: from 4 s (4 atoms, 256 k-points) to 66 s (8 atoms, 128 k-points) on 4 vCPUs, summing to 6.4 min.", "Our DFT code, r²SCAN single point, 15 runs (16 atoms, 64 k-points): 8 to 25 s each on 16 vCPUs (AMD EPYC), summing to 3.0 min.", "Our DFT code, r²SCAN DFPT permittivity and Born charges with their ground state (4 atoms, 108 k-points, 864-point k-mesh for the field's response in a reduced basis, 1,176-point k-mesh for the sum of the electric susceptibility): 2.5 min on 4 vCPUs (Intel Xeon Platinum 8488C).", "phonopy, phonon spectrum and thermal properties from given force constants (4 atoms): 2 s on 4 vCPUs (Intel Xeon).", "phonopy, phonon density of states from given force constants (4 atoms): 2 s on 4 vCPUs (AMD EPYC).", "phonopy, phonon dispersion from given force constants (4 atoms): 1 s on 4 vCPUs (Intel Xeon).", "Together these used 84 vCPU-minutes."]}}